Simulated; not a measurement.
{"formula": "Ca3MnTa3N8", "space_group": "R-3m", "property": "relaxed structure and formation energy", "method": {"name": "r²SCAN", "program": "dft", "known_error": "On magnetic metals in our tests, it missed measured formation enthalpies by 0.08 eV per atom and volumes by 2% on average. Its competing phases and elements may have used any of our builds. Put on one zero, their energies agreed within 0.13 meV per atom in nine of ten, but about one magnetic run in fifty ended in another state."}, "notes": ["A learned potential took the relaxation's first steps, and DFT finished it. No distortion of lower symmetry was looked for, except any that an order of spins or orbitals brings, so the crystal may be unstable against one.", "The values with spin–orbit coupling rest on a further run, with no atom moved and the spins started along c. All the others leave it out.", "The hull is built from a list of measured and predicted phases of these elements, in the same method. Most of those were relaxed by a learned potential and then loosely by DFT, which in a few left the potential's cell as it was.", "In our tests the cohesive energies of 22 transition metals missed by 0.4 eV per atom on average, and a compound carries its elements' errors in proportion.", "The states at the Fermi level are averaged over about 0.1 eV.", "A label such as N1 counts that element's sites, in the structure's order.", "Our list of phases has no other structure of this formula, so none was compared.", "r²SCAN can give a metal moments that are too large, or that the real one lacks, and can choose the wrong order."], "caution": "Some of these results are doubtful; see the notes after them.", "values": {"formation_energy_eV_per_atom": -1.259, "energy_above_hull_meV_per_atom": 61, "cohesive_energy_eV_per_atom": 6.04, "band_gap_eV": 0.0, "states_at_fermi_level_per_eV_per_atom": 0.17, "unenhanced_sommerfeld_coefficient_mJ_per_K2_per_mol_of_atoms": 0.4, "density_g_per_cm3": 7.45, "volume_Å3_per_atom": 12.34, "magnetic_order": "antiferromagnetic", "kind_of_order_is_decided_in_this_method": false, "net_moment_μB_per_formula_unit": 0.0, "formation_energy_with_spin_orbit_eV_per_atom": -1.256, "band_gap_with_spin_orbit_eV": 0.0, "states_at_fermi_level_with_spin_orbit_per_eV_per_atom": 0.17, "dimensions_of_bonding": 3, "is_polar": false, "nearest_neighbours_Å": {"Mn–N": 2.07, "Ta–N": 2.11, "Ca–N": 2.4}, "neighbours": {"Ca": "6 N (2 at 2.40 and 4 at 2.45 Å) [CaN₆ octahedron, angles 77 to 103°]", "Mn": "6 N at 2.07 Å and 6 Ta at 3.10 Å [MnN₆ octahedron, angles 85 to 95°]", "Ta": "6 N (4 at 2.11 and 2 at 2.15 Å), 2 Mn at 3.10 Å and 4 Ta at 3.10 Å [TaN₆ octahedron, angles 84 to 96°]", "N1": "3 Ta at 2.15 Å and 3 Ca at 2.40 Å", "N2": "1 Mn at 2.07 Å, 2 Ta at 2.11 Å and 2 Ca at 2.45 Å"}, "shortest_distances_of_other_pairs_Å": {"Ca–Ca": 3.1, "Ca–Mn": 3.31, "Ca–Ta": 3.31}, "lowest_mixture_of_other_formulas": [{"formula": "CaTa2N4", "space_group": "Cmcm", "share_of_atoms": 0.467, "formation_energy_eV_per_atom": -1.394, "structure_is_from": "OQMD"}, {"formula": "Ca2TaN3", "space_group": "Cmc2_1", "share_of_atoms": 0.4, "formation_energy_eV_per_atom": -1.48, "structure_is_by_analogy": true}, {"formula": "MnN", "space_group": "Fm-3m", "share_of_atoms": 0.133, "formation_energy_eV_per_atom": -0.587, "structure_is_from": "the Materials Project"}], "energy_above_that_mixture_meV_per_atom": 61}, "structure": {"cell": {"a": 6.199, "c": 16.685}, "sites": [["Ca", "9d", 0.5, 0, 0.5], ["Mn", "3a", 0, 0, 0], ["Ta", "9e", 0.5, 0, 0], ["N", "6c", 0, 0, 0.2623], ["N", "18h", 0.1642, 0.8358, 0.0655]], "relaxed_in": "r²SCAN", "before_relaxation": {"source": "a calculated one from the Alexandria database", "space_group": "R-3m", "cell": {"a": 6.227, "c": 16.79}, "sites": [["Ca", "9d", 0.5, 0, 0.5], ["Mn", "3a", 0, 0, 0], ["Ta", "9e", 0.5, 0, 0], ["N", "6c", 0, 0, 0.2618], ["N", "18h", 0.1646, 0.8354, 0.0659]]}}, "notes_on_the_results": {"notes": ["Through its 6 N, Ca shares edges with 4 Ca, 2 Mn and 4 Ta, and corners with 6 Ta. Through its 6 N, Mn shares edges with 6 Ca and 6 Ta. Through its 6 N, Ta shares edges with 4 Ca, 2 Mn and 4 Ta, and corners with 6 Ca.", "The formation energy is relative to fcc Ca, antiferromagnetic δ-Mn (lower in r²SCAN than its usual form), bcc Ta and N₂ molecules.", "The magnetic order is undecided, since the lowest states are too close to rank with confidence.", "Its Fermi level lies about 0.9 eV above a gap of about 0.5 eV, with 2 electrons between them for every 30 atoms.", "Without a U, r²SCAN may turn an insulating nitride with moments into a metal: in our tests HSE06 opened a gap of over 0.3 eV in 12 of 40 such metals."]}, "run_times": {"relaxation_and_ground_state": ["The learned potential PET-OMat, first guess at the structure, which DFT may not use (15 atoms): 7 s on 4 vCPUs (AMD EPYC).", "r²SCAN single point, 7 runs: from 9 s (15 atoms, 6×6×6 k-mesh, light settings) to 19 s (30 atoms, 32 k-points, spin-polarised, light settings) on 4 vCPUs, summing to 1.7 min.", "r²SCAN single point, 9 runs (spin-polarised): from 10 s (30 atoms, 32 k-points, light settings) to 23 s (30 atoms, 108 k-points, light settings) on 16 vCPUs (AMD EPYC), summing to 2.4 min.", "r²SCAN relaxation, 4 runs (spin-polarised): from 15 s (15 atoms, 6×6×6 k-mesh, 6 steps) to 49 s (30 atoms, 108 k-points, 6 steps) on 16 vCPUs (AMD EPYC), summing to 2.1 min.", "r²SCAN single point with band energies (30 atoms, 256 k-points, bands at 80 k-points, spin-polarised): 52 s on 16 vCPUs (AMD EPYC).", "r²SCAN single point with density of states (30 atoms, 50 k-points, 400-point k-mesh for the density of states, spin-polarised): 26 s on 16 vCPUs (AMD EPYC).", "r²SCAN+SOC single point with density of states (30 atoms, 50 k-points, 400-point k-mesh for the density of states): 2.3 min on 16 vCPUs (AMD EPYC).", "Together these used 2.3 vCPU-hours."]}}